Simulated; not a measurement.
{"material": "amorphous Si₀.₈Er₀.₂O₁.₉ on GaN", "family": "amorphous insulators on GaN and silicon carbide", "design": {"channel": "GaN", "host": "Si", "guest": "Er", "share": 0.2, "nitrogen": 0}, "what": "one periodic stack of amorphous Si₀.₈Er₀.₂O₁.₉ and GaN(0001), with two interfaces", "formula": "Er8Ga120H18N120O85Si32", "method": "Quenched from the melt with the learned potential PET-MAD, and partly relaxed in r²SCAN (our DFT code) with the channel's inner planes held. The barriers use this stack's line-up, HSE06 edges for the channel, and dielectric-dependent PBE0 edges for the vibrating glass. The channel is two mirrored halves, whose backs are capped with hydrogen and face each other across a gap.", "check_against_measurements": {"summary": "Barriers for holes were compared with 18 photoemission values from three groups, mostly of simple oxides on GaN. A change of insulator within one group's values was 0.63 eV off, against 1.03 eV for predicting no change, but among the metal oxides alone it was hardly better than predicting no change. Barriers for electrons failed the same check (1.6 eV off, no better than no change), and oxynitrides, the interface's own dipole and the other properties are unchecked.", "properties": {"barrier for holes": {"bar": "missed, with an error in a change of 0.63 eV, where 0.5 was allowed and predicting no change gives 1.03", "least_change_taken_as_resolved": "0.65 eV"}}, "failed": {"barrier for electrons": "an error in a change of 1.63 eV, against a bar of 0.50 and 1.60 for predicting no change"}}, "known_limit": "Against 12 measured cases on GaN and SiC, ten of this method's conduction edges were within about 0.8 eV, as often high as low. MgO's was about 3 eV too low, and that of an oxide of Al and Ti 1.5 eV too high. So a change in the barrier for electrons between insulators was no better than predicting none. Where our DFT code holds a lanthanide's 4f shell in the core, it uses pslibrary's PAW files with an added f projector. That projector was set by agreement with VASP, so a repeat in VASP isn't wholly independent.", "caveats": ["The learned potential treated Er as Y. DFT has Er with its 4f shell in the core, so the edges leave out any 4f levels.", "By our own rule, a cell is partly crystallised if its cations' strongest Bragg peak is over half a perfect crystal's. Glassy ones have 0.15 to 0.4 of it, and some lie between.", "The hybrid's gaps of these glasses can miss those of real films by about 2 eV either way. Silica's is 9.9 eV against a measured 8.9 (Afanas'ev and Stesmans, 2000), and MgO's barriers on GaN are 2.3 eV for holes and 0.1 for electrons, against a measured 1.2 and 2.8 (Supardan and colleagues, 2019)."], "against_photoemission": "This very pair wasn't compared. In the check's SiO₂ on GaN, the barrier for holes is within 0.1 eV of the median of 2 series of measurements (whose values span 1.2 eV). This design may miss by another amount.", "quench_ps": 13.8, "partly_crystallised": false, "strongest_bragg_peak_of_the_cations": 0.179, "barriers_ev": {"electrons": 3.509, "holes": 1.71}, "r2scan_gap_at_one_k_point_ev": 1.566, "largest_force_left_ev_angstrom": 0.069, "structure_from_learned_potential": {"lattice_angstrom": [[9.567, 5.524, 0.0], [-9.567, 5.524, 0.0], [0.0, 0.0, 47.154]], "sites_fractional": [["Ga", 0.0044, 0.5028, 0.5934], ["Ga", 0.1684, 0.8349, 0.5984], ["Ga", 0.9956, 0.9956, 0.5957], ["Ga", 0.1611, 0.3323, 0.5971], ["Ga", 0.3347, 0.6681, 0.5942], ["Ga", 0.3365, 0.1728, 0.5965], ["Ga", 0.5, 0.502, 0.5909], ["Ga", 0.6677, 0.8323, 0.5895], ["Ga", 0.5068, 0.9995, 0.5967], ["Ga", 0.6628, 0.3324, 0.5958], ["Ga", 0.8326, 0.6659, 0.5923], ["Ga", 0.8338, 0.1715, 0.5931], ["N", 0.1704, 0.6737, 0.5817], ["N", 0.3379, 0.0033, 0.5849], ["N", 0.1643, 0.1652, 0.584], ["N", 0.3264, 0.4963, 0.5818], ["N", 0.5016, 0.8357, 0.5798], ["N", 0.4986, 0.3311, 0.5798], ["N", 0.6675, 0.6674, 0.5783], ["N", 0.8355, 0.0038, 0.581], ["N", 0.6645, 0.1673, 0.5816], ["N", 0.8322, 0.4971, 0.582], ["N", 0.0052, 0.836, 0.5816], ["N", 0.0022, 0.334, 0.5799], ["Ga", 0.1674, 0.6686, 0.5402], ["Ga", 0.334, 0.0003, 0.5415], ["Ga", 0.1666, 0.167, 0.541], ["Ga", 0.3311, 0.499, 0.54], ["Ga", 0.4995, 0.8341, 0.539], ["Ga", 0.4999, 0.3319, 0.5393], ["Ga", 0.6669, 0.6664, 0.538], ["Ga", 0.8348, 0.0015, 0.5393], ["Ga", 0.6656, 0.1665, 0.5401], ["Ga", 0.8327, 0.4986, 0.5401], ["Ga", 0.002, 0.8344, 0.5402], ["Ga", 0.0011, 0.3335, 0.5394], ["N", 0.0, 0.5, 0.5264], ["N", 0.1667, 0.8333, 0.5264], ["N", 0.0, 0.0, 0.5264], ["N", 0.1667, 0.3333, 0.5264], ["N", 0.3333, 0.6667, 0.5264], ["N", 0.3333, 0.1667, 0.5264], ["N", 0.5, 0.5, 0.5264], ["N", 0.6667, 0.8333, 0.5264], ["N", 0.5, 0.0, 0.5264], ["N", 0.6667, 0.3333, 0.5264], ["N", 0.8333, 0.6667, 0.5264], ["N", 0.8333, 0.1667, 0.5264], ["Ga", 0.0, 0.5, 0.4849], ["Ga", 0.1667, 0.8333, 0.4849], ["Ga", 0.0, 0.0, 0.4849], ["Ga", 0.1667, 0.3333, 0.4849], ["Ga", 0.3333, 0.6667, 0.4849], ["Ga", 0.3333, 0.1667, 0.4849], ["Ga", 0.5, 0.5, 0.4849], ["Ga", 0.6667, 0.8333, 0.4849], ["Ga", 0.5, 0.0, 0.4849], ["Ga", 0.6667, 0.3333, 0.4849], ["Ga", 0.8333, 0.6667, 0.4849], ["Ga", 0.8333, 0.1667, 0.4849], ["N", 0.1667, 0.6667, 0.4713], ["N", 0.3333, 1.0, 0.4713], ["N", 0.1667, 0.1667, 0.4713], ["N", 0.3333, 0.5, 0.4713], ["N", 0.5, 0.8333, 0.4713], ["N", 0.5, 0.3333, 0.4713], ["N", 0.6667, 0.6667, 0.4713], ["N", 0.8333, 1.0, 0.4713], ["N", 0.6667, 0.1667, 0.4713], ["N", 0.8333, 0.5, 0.4713], ["N", 0.0, 0.8333, 0.4713], ["N", 1.0, 0.3333, 0.4713], ["Ga", 0.1667, 0.6667, 0.4298], ["Ga", 0.3333, 1.0, 0.4298], ["Ga", 0.1667, 0.1667, 0.4298], ["Ga", 0.3333, 0.5, 0.4298], ["Ga", 0.5, 0.8333, 0.4298], ["Ga", 0.5, 0.3333, 0.4298], ["Ga", 0.6667, 0.6667, 0.4298], ["Ga", 0.8333, 1.0, 0.4298], ["Ga", 0.6667, 0.1667, 0.4298], ["Ga", 0.8333, 0.5, 0.4298], ["Ga", 0.0, 0.8333, 0.4298], ["Ga", 1.0, 0.3333, 0.4298], ["N", 0.0, 0.5, 0.4162], ["N", 0.1667, 0.8333, 0.4162], ["N", 0.0, 0.0, 0.4162], ["N", 0.1667, 0.3333, 0.4162], ["N", 0.3333, 0.6667, 0.4162], ["N", 0.3333, 0.1667, 0.4162], ["N", 0.5, 0.5, 0.4162], ["N", 0.6667, 0.8333, 0.4162], ["N", 0.5, 0.0, 0.4162], ["N", 0.6667, 0.3333, 0.4162], ["N", 0.8333, 0.6667, 0.4162], ["N", 0.8333, 0.1667, 0.4162], ["Ga", 0.0, 0.5, 0.3747], ["Ga", 0.1667, 0.8333, 0.3747], ["Ga", 0.0, 0.0, 0.3747], ["Ga", 0.1667, 0.3333, 0.3747], ["Ga", 0.3333, 0.6667, 0.3747], ["Ga", 0.3333, 0.1667, 0.3747], ["Ga", 0.5, 0.5, 0.3747], ["Ga", 0.6667, 0.8333, 0.3747], ["Ga", 0.5, 0.0, 0.3747], ["Ga", 0.6667, 0.3333, 0.3747], ["Ga", 0.8333, 0.6667, 0.3747], ["Ga", 0.8333, 0.1667, 0.3747], ["N", 0.1667, 0.6667, 0.3611], ["N", 0.3333, 1.0, 0.3611], ["N", 0.1667, 0.1667, 0.3611], ["N", 0.3333, 0.5, 0.3611], ["N", 0.5, 0.8333, 0.3611], ["N", 0.5, 0.3333, 0.3611], ["N", 0.6667, 0.6667, 0.3611], ["N", 0.8333, 1.0, 0.3611], ["N", 0.6667, 0.1667, 0.3611], ["N", 0.8333, 0.5, 0.3611], ["N", 0.0, 0.8333, 0.3611], ["N", 1.0, 0.3333, 0.3611], ["H", 0.3333, 1.0, 0.3395], ["H", 0.1667, 0.1667, 0.3395], ["H", 0.3333, 0.5, 0.3395], ["H", 0.5, 0.8333, 0.3395], ["H", 0.6667, 0.6667, 0.3395], ["H", 0.6667, 0.1667, 0.3395], ["H", 0.8333, 0.5, 0.3395], ["H", 0.0, 0.8333, 0.3395], ["H", 1.0, 0.3333, 0.3395], ["Ga", 0.0027, 0.5025, 0.9987], ["Ga", 0.1627, 0.833, 0.9999], ["Ga", 0.0035, 0.0026, 0.005], ["Ga", 0.1636, 0.3321, 0.0009], ["Ga", 0.3348, 0.6659, 0.9994], ["Ga", 0.3352, 0.1668, 0.9974], ["Ga", 0.5005, 0.5014, 1.0], ["Ga", 0.6685, 0.8409, 0.0018], ["Ga", 0.5015, 0.0043, 0.9999], ["Ga", 0.6715, 0.3346, 0.9979], ["Ga", 0.8327, 0.6729, 0.0004], ["Ga", 0.8311, 0.1669, 0.9986], ["N", 0.1684, 0.6672, 0.0122], ["N", 0.3287, 0.9997, 0.0131], ["N", 0.1726, 0.1705, 0.0148], ["N", 0.3327, 0.4986, 0.0134], ["N", 0.495, 0.834, 0.0139], ["N", 0.5037, 0.334, 0.0113], ["N", 0.6639, 0.6699, 0.0137], ["N", 0.8383, 0.0069, 0.0147], ["N", 0.6685, 0.1701, 0.014], ["N", 0.8357, 0.5049, 0.0124], ["N", 0.9992, 0.8336, 0.0159], ["N", 0.9988, 0.3354, 0.0136], ["Ga", 0.1668, 0.6665, 0.0543], ["Ga", 0.3323, 0.0002, 0.0544], ["Ga", 0.1688, 0.168, 0.0555], ["Ga", 0.3333, 0.4999, 0.0549], ["Ga", 0.4985, 0.8335, 0.055], ["Ga", 0.5006, 0.3326, 0.054], ["Ga", 0.6665, 0.6672, 0.0551], ["Ga", 0.8339, 0.0018, 0.0557], ["Ga", 0.6673, 0.1674, 0.0548], ["Ga", 0.8338, 0.5003, 0.0543], ["Ga", 0.0001, 0.8327, 0.0561], ["Ga", 0.9993, 0.3334, 0.0547], ["N", 0.0, 0.5, 0.0687], ["N", 0.1667, 0.8333, 0.0687], ["N", 0.0, 0.0, 0.0687], ["N", 0.1667, 0.3333, 0.0687], ["N", 0.3333, 0.6667, 0.0687], ["N", 0.3333, 0.1667, 0.0687], ["N", 0.5, 0.5, 0.0687], ["N", 0.6667, 0.8333, 0.0687], ["N", 0.5, 0.0, 0.0687], ["N", 0.6667, 0.3333, 0.0687], ["N", 0.8333, 0.6667, 0.0687], ["N", 0.8333, 0.1667, 0.0687], ["Ga", 0.0, 0.5, 0.1102], ["Ga", 0.1667, 0.8333, 0.1102], ["Ga", 0.0, 0.0, 0.1102], ["Ga", 0.1667, 0.3333, 0.1102], ["Ga", 0.3333, 0.6667, 0.1102], ["Ga", 0.3333, 0.1667, 0.1102], ["Ga", 0.5, 0.5, 0.1102], ["Ga", 0.6667, 0.8333, 0.1102], ["Ga", 0.5, 0.0, 0.1102], ["Ga", 0.6667, 0.3333, 0.1102], ["Ga", 0.8333, 0.6667, 0.1102], ["Ga", 0.8333, 0.1667, 0.1102], ["N", 0.1667, 0.6667, 0.1237], ["N", 0.3333, 1.0, 0.1237], ["N", 0.1667, 0.1667, 0.1237], ["N", 0.3333, 0.5, 0.1237], ["N", 0.5, 0.8333, 0.1237], ["N", 0.5, 0.3333, 0.1237], ["N", 0.6667, 0.6667, 0.1237], ["N", 0.8333, 1.0, 0.1237], ["N", 0.6667, 0.1667, 0.1237], ["N", 0.8333, 0.5, 0.1237], ["N", 0.0, 0.8333, 0.1237], ["N", 1.0, 0.3333, 0.1237], ["Ga", 0.1667, 0.6667, 0.1652], ["Ga", 0.3333, 1.0, 0.1652], ["Ga", 0.1667, 0.1667, 0.1652], ["Ga", 0.3333, 0.5, 0.1652], ["Ga", 0.5, 0.8333, 0.1652], ["Ga", 0.5, 0.3333, 0.1652], ["Ga", 0.6667, 0.6667, 0.1652], ["Ga", 0.8333, 1.0, 0.1652], ["Ga", 0.6667, 0.1667, 0.1652], ["Ga", 0.8333, 0.5, 0.1652], ["Ga", 0.0, 0.8333, 0.1652], ["Ga", 1.0, 0.3333, 0.1652], ["N", 0.0, 0.5, 0.1788], ["N", 0.1667, 0.8333, 0.1788], ["N", 0.0, 0.0, 0.1788], ["N", 0.1667, 0.3333, 0.1788], ["N", 0.3333, 0.6667, 0.1788], ["N", 0.3333, 0.1667, 0.1788], ["N", 0.5, 0.5, 0.1788], ["N", 0.6667, 0.8333, 0.1788], ["N", 0.5, 0.0, 0.1788], ["N", 0.6667, 0.3333, 0.1788], ["N", 0.8333, 0.6667, 0.1788], ["N", 0.8333, 0.1667, 0.1788], ["Ga", 0.0, 0.5, 0.2203], ["Ga", 0.1667, 0.8333, 0.2203], ["Ga", 0.0, 0.0, 0.2203], ["Ga", 0.1667, 0.3333, 0.2203], ["Ga", 0.3333, 0.6667, 0.2203], ["Ga", 0.3333, 0.1667, 0.2203], ["Ga", 0.5, 0.5, 0.2203], ["Ga", 0.6667, 0.8333, 0.2203], ["Ga", 0.5, 0.0, 0.2203], ["Ga", 0.6667, 0.3333, 0.2203], ["Ga", 0.8333, 0.6667, 0.2203], ["Ga", 0.8333, 0.1667, 0.2203], ["N", 0.1667, 0.6667, 0.2339], ["N", 0.3333, 1.0, 0.2339], ["N", 0.1667, 0.1667, 0.2339], ["N", 0.3333, 0.5, 0.2339], ["N", 0.5, 0.8333, 0.2339], ["N", 0.5, 0.3333, 0.2339], ["N", 0.6667, 0.6667, 0.2339], ["N", 0.8333, 1.0, 0.2339], ["N", 0.6667, 0.1667, 0.2339], ["N", 0.8333, 0.5, 0.2339], ["N", 0.0, 0.8333, 0.2339], ["N", 1.0, 0.3333, 0.2339], ["H", 0.3333, 1.0, 0.2555], ["H", 0.1667, 0.1667, 0.2555], ["H", 0.3333, 0.5, 0.2555], ["H", 0.5, 0.8333, 0.2555], ["H", 0.6667, 0.6667, 0.2555], ["H", 0.6667, 0.1667, 0.2555], ["H", 0.8333, 0.5, 0.2555], ["H", 0.0, 0.8333, 0.2555], ["H", 1.0, 0.3333, 0.2555], ["O", 0.5951, 0.9361, 0.7905], ["O", 0.3151, 0.9596, 0.9245], ["O", 0.6168, 0.3104, 0.6349], ["O", 0.145, 0.5032, 0.7187], ["Si", 0.8577, 0.2694, 0.8832], ["O", 0.3491, 0.4466, 0.7449], ["Si", 0.9906, 0.3498, 0.646], ["Si", 0.1761, 0.8348, 0.6714], ["O", 0.445, 0.6691, 0.7776], ["O", 0.9824, 0.8679, 0.9178], ["O", 0.6724, 0.9278, 0.9689], ["O", 0.9568, 0.9681, 0.6364], ["O", 0.8236, 0.3314, 0.8554], ["O", 0.1388, 0.251, 0.7816], ["Si", 0.9596, 0.9958, 0.9069], ["O", 0.9551, 0.0169, 0.8733], ["Si", 0.5069, 0.3651, 0.6448], ["Si", 0.4432, 0.7951, 0.7945], ["O", 0.3453, 0.2246, 0.6362], ["O", 0.3909, 0.6989, 0.631], ["O", 0.5792, 0.739, 0.9294], ["O", 0.3495, 0.9931, 0.7403], ["O", 0.8376, 0.4272, 0.804], ["Si", 0.146, 0.4033, 0.8516], ["Si", 0.4459, 0.6008, 0.9421], ["O", 0.4242, 0.9646, 0.8782], ["O", 0.7195, 0.382, 0.9578], ["Si", 0.1538, 0.1678, 0.9503], ["Er", 0.124, 0.3199, 0.7367], ["Si", 0.8703, 0.9079, 0.8478], ["O", 0.2877, 0.993, 0.6848], ["O", 0.3921, 0.742, 0.7233], ["O", 0.1105, 0.3001, 0.6382], ["Si", 0.5342, 0.8519, 0.708], ["O", 0.524, 0.4981, 0.628], ["O", 0.1097, 0.808, 0.9624], ["Si", 0.8947, 0.7937, 0.7008], ["O", 0.2739, 0.5519, 0.8638], ["O", 0.8294, 0.6929, 0.6297], ["Er", 0.0111, 0.0112, 0.7801], ["Si", 0.6675, 0.5968, 0.8588], ["O", 0.5673, 0.9711, 0.923], ["O", 0.4957, 0.0787, 0.966], ["O", 0.1313, 0.9025, 0.7746], ["O", 0.0383, 0.0067, 0.9648], ["O", 0.0516, 0.4139, 0.8264], ["O", 0.8689, 0.3521, 0.913], ["O", 0.8196, 0.184, 0.8085], ["Er", 0.5573, 0.3912, 0.925], ["O", 0.4045, 0.7404, 0.8266], ["O", 0.5086, 0.5164, 0.9604], ["O", 0.5916, 0.0342, 0.8395], ["O", 0.5192, 0.4124, 0.6767], ["Si", 0.4367, 0.6757, 0.8548], ["O", 0.5235, 0.5969, 0.8492], ["Er", 0.1644, 0.5233, 0.9206], ["O", 0.8161, 0.974, 0.9212], ["Si", 0.8823, 0.3387, 0.8232], ["Si", 0.5746, 0.9813, 0.8726], ["O", 0.0095, 0.686, 0.8235], ["O", 0.1795, 0.8527, 0.6375], ["O", 0.8227, 0.2081, 0.9611], ["Si", 0.4137, 0.0471, 0.7093], ["O", 0.2104, 0.314, 0.838], ["O", 0.9471, 0.9525, 0.7115], ["O", 0.9218, 0.1219, 0.7428], ["Si", 0.859, 0.5821, 0.8112], ["O", 0.6004, 0.5658, 0.7569], ["O", 0.216, 0.7117, 0.902], ["O", 0.5247, 0.9936, 0.7003], ["O", 0.9282, 0.3436, 0.6767], ["O", 0.5445, 0.2016, 0.916], ["O", 0.7373, 0.1052, 0.8834], ["O", 0.8405, 0.7311, 0.9635], ["O", 0.0344, 0.3317, 0.8793], ["O", 0.1316, 0.2918, 0.9625], ["O", 0.1, 0.1393, 0.9177], ["O", 0.5403, 0.7957, 0.6768], ["O", 0.7669, 0.9456, 0.8303], ["Si", 0.253, 0.2761, 0.807], ["O", 0.7854, 0.7605, 0.8638], ["Si", 0.8358, 0.0121, 0.7181], ["O", 0.8392, 0.624, 0.7792], ["O", 0.3217, 0.8311, 0.7848], ["Si", 0.236, 0.863, 0.7599], ["Er", 0.1522, 0.1474, 0.6649], ["O", 0.6768, 0.8257, 0.6307], ["Si", 0.2702, 0.8746, 0.8944], ["O", 0.2462, 0.1286, 0.8095], ["Er", 0.1659, 0.9022, 0.8277], ["Si", 0.53, 0.8225, 0.6441], ["Si", 0.9925, 0.8409, 0.9512], ["Si", 0.8149, 0.8144, 0.6441], ["O", 0.817, 0.0736, 0.6884], ["O", 0.8221, 0.6787, 0.7252], ["O", 0.5392, 0.8161, 0.8735], ["O", 0.9963, 0.4821, 0.9582], ["Si", 0.4799, 0.0545, 0.9323], ["O", 0.8445, 0.2194, 0.6309], ["O", 0.9795, 0.9246, 0.8235], ["O", 0.2179, 0.7255, 0.6841], ["O", 0.515, 0.211, 0.7082], ["O", 0.3389, 0.6373, 0.96], ["O", 0.5553, 0.9787, 0.6354], ["Si", 0.8442, 0.3498, 0.9477], ["Er", 0.7139, 0.1767, 0.6707], ["Si", 0.6621, 0.9063, 0.9354], ["O", 0.7804, 0.7739, 0.6768], ["O", 0.2259, 0.2477, 0.7036], ["Si", 0.6955, 0.0281, 0.8167], ["O", 0.6728, 0.8905, 0.7257], ["O", 0.1728, 0.8961, 0.8724], ["Si", 0.771, 0.685, 0.7582], ["O", 0.0441, 0.4971, 0.6304], ["O", 0.1593, 0.7315, 0.7386], ["O", 0.309, 0.1967, 0.9585], ["O", 0.7249, 0.553, 0.831], ["O", 0.3492, 0.4974, 0.9177], ["Er", 0.4547, 0.3674, 0.7173], ["O", 0.8143, 0.8403, 0.7662], ["Si", 0.4485, 0.5278, 0.7714], ["O", 0.025, 0.7987, 0.6842], ["O", 0.4019, 0.4166, 0.7973], ["O", 0.6378, 0.5037, 0.8868], ["Si", 0.2229, 0.666, 0.716]]}, "structure_after_r2scan": {"lattice_angstrom": [[9.567, 5.524, 0.0], [-9.567, 5.524, 0.0], [0.0, 0.0, 47.154]], "sites_fractional": [["Ga", 0.0041, 0.5007, 0.594], ["Ga", 0.1677, 0.8328, 0.5989], ["Ga", 0.9957, 0.994, 0.5963], ["Ga", 0.1612, 0.3303, 0.5973], ["Ga", 0.3349, 0.6666, 0.5946], ["Ga", 0.3363, 0.1708, 0.5964], ["Ga", 0.5002, 0.5004, 0.5915], ["Ga", 0.6676, 0.8309, 0.5901], ["Ga", 0.507, 0.9982, 0.5971], ["Ga", 0.6625, 0.3308, 0.5962], ["Ga", 0.8327, 0.6648, 0.5927], ["Ga", 0.8335, 0.1694, 0.5933], ["N", 0.1701, 0.6717, 0.5821], ["N", 0.3375, 0.0011, 0.585], ["N", 0.164, 0.1634, 0.584], ["N", 0.3268, 0.495, 0.5819], ["N", 0.5021, 0.8348, 0.58], ["N", 0.4986, 0.3297, 0.5799], ["N", 0.6673, 0.6662, 0.5785], ["N", 0.8355, 0.0018, 0.5813], ["N", 0.6646, 0.1661, 0.5817], ["N", 0.8324, 0.4961, 0.5823], ["N", 0.0053, 0.8349, 0.5817], ["N", 0.0021, 0.3322, 0.5801], ["Ga", 0.1673, 0.6684, 0.5405], ["Ga", 0.334, 0.9999, 0.5416], ["Ga", 0.1664, 0.1667, 0.541], ["Ga", 0.3312, 0.4988, 0.5402], ["Ga", 0.4996, 0.8341, 0.5392], ["Ga", 0.4999, 0.332, 0.5395], ["Ga", 0.6669, 0.6663, 0.5383], ["Ga", 0.8348, 0.0012, 0.5396], ["Ga", 0.6655, 0.1664, 0.5403], ["Ga", 0.8327, 0.4985, 0.5403], ["Ga", 0.002, 0.8343, 0.5404], ["Ga", 0.0011, 0.3335, 0.5395], ["N", 0.0, 0.5, 0.5264], ["N", 0.1667, 0.8333, 0.5264], ["N", 0.0, 0.0, 0.5264], ["N", 0.1667, 0.3333, 0.5264], ["N", 0.3333, 0.6667, 0.5264], ["N", 0.3333, 0.1667, 0.5264], ["N", 0.5, 0.5, 0.5264], ["N", 0.6667, 0.8333, 0.5264], ["N", 0.5, 0.0, 0.5264], ["N", 0.6667, 0.3333, 0.5264], ["N", 0.8333, 0.6667, 0.5264], ["N", 0.8333, 0.1667, 0.5264], ["Ga", 0.0, 0.5, 0.4849], ["Ga", 0.1667, 0.8333, 0.4849], ["Ga", 0.0, 0.0, 0.4849], ["Ga", 0.1667, 0.3333, 0.4849], ["Ga", 0.3333, 0.6667, 0.4849], ["Ga", 0.3333, 0.1667, 0.4849], ["Ga", 0.5, 0.5, 0.4849], ["Ga", 0.6667, 0.8333, 0.4849], ["Ga", 0.5, 0.0, 0.4849], ["Ga", 0.6667, 0.3333, 0.4849], ["Ga", 0.8333, 0.6667, 0.4849], ["Ga", 0.8333, 0.1667, 0.4849], ["N", 0.1667, 0.6667, 0.4713], ["N", 0.3333, 1.0, 0.4713], ["N", 0.1667, 0.1667, 0.4713], ["N", 0.3333, 0.5, 0.4713], ["N", 0.5, 0.8333, 0.4713], ["N", 0.5, 0.3333, 0.4713], ["N", 0.6667, 0.6667, 0.4713], ["N", 0.8333, 1.0, 0.4713], ["N", 0.6667, 0.1667, 0.4713], ["N", 0.8333, 0.5, 0.4713], ["N", 0.0, 0.8333, 0.4713], ["N", 1.0, 0.3333, 0.4713], ["Ga", 0.1667, 0.6667, 0.4298], ["Ga", 0.3333, 1.0, 0.4298], ["Ga", 0.1667, 0.1667, 0.4298], ["Ga", 0.3333, 0.5, 0.4298], ["Ga", 0.5, 0.8333, 0.4298], ["Ga", 0.5, 0.3333, 0.4298], ["Ga", 0.6667, 0.6667, 0.4298], ["Ga", 0.8333, 1.0, 0.4298], ["Ga", 0.6667, 0.1667, 0.4298], ["Ga", 0.8333, 0.5, 0.4298], ["Ga", 0.0, 0.8333, 0.4298], ["Ga", 1.0, 0.3333, 0.4298], ["N", 0.0, 0.5, 0.4162], ["N", 0.1667, 0.8333, 0.4162], ["N", 0.0, 0.0, 0.4162], ["N", 0.1667, 0.3333, 0.4162], ["N", 0.3333, 0.6667, 0.4162], ["N", 0.3333, 0.1667, 0.4162], ["N", 0.5, 0.5, 0.4162], ["N", 0.6667, 0.8333, 0.4162], ["N", 0.5, 0.0, 0.4162], ["N", 0.6667, 0.3333, 0.4162], ["N", 0.8333, 0.6667, 0.4162], ["N", 0.8333, 0.1667, 0.4162], ["Ga", 0.0, 0.5, 0.3747], ["Ga", 0.1667, 0.8333, 0.3747], ["Ga", 0.0, 0.0, 0.3747], ["Ga", 0.1667, 0.3333, 0.3747], ["Ga", 0.3333, 0.6667, 0.3747], ["Ga", 0.3333, 0.1667, 0.3747], ["Ga", 0.5, 0.5, 0.3747], ["Ga", 0.6667, 0.8333, 0.3747], ["Ga", 0.5, 0.0, 0.3747], ["Ga", 0.6667, 0.3333, 0.3747], ["Ga", 0.8333, 0.6667, 0.3747], ["Ga", 0.8333, 0.1667, 0.3747], ["N", 0.1667, 0.6667, 0.3611], ["N", 0.3333, 1.0, 0.3611], ["N", 0.1667, 0.1667, 0.3611], ["N", 0.3333, 0.5, 0.3611], ["N", 0.5, 0.8333, 0.3611], ["N", 0.5, 0.3333, 0.3611], ["N", 0.6667, 0.6667, 0.3611], ["N", 0.8333, 1.0, 0.3611], ["N", 0.6667, 0.1667, 0.3611], ["N", 0.8333, 0.5, 0.3611], ["N", 0.0, 0.8333, 0.3611], ["N", 1.0, 0.3333, 0.3611], ["H", 0.3333, 1.0, 0.3395], ["H", 0.1667, 0.1667, 0.3395], ["H", 0.3333, 0.5, 0.3395], ["H", 0.5, 0.8333, 0.3395], ["H", 0.6667, 0.6667, 0.3395], ["H", 0.6667, 0.1667, 0.3395], ["H", 0.8333, 0.5, 0.3395], ["H", 0.0, 0.8333, 0.3395], ["H", 1.0, 0.3333, 0.3395], ["Ga", 0.0024, 0.5017, 0.9983], ["Ga", 0.1626, 0.8324, 1.0], ["Ga", 0.0031, 0.0019, 0.0049], ["Ga", 0.1629, 0.331, 0.0008], ["Ga", 0.3344, 0.6648, 0.9993], ["Ga", 0.3345, 0.1661, 0.9972], ["Ga", 0.4998, 0.5004, 0.9998], ["Ga", 0.668, 0.8401, 0.0018], ["Ga", 0.5003, 0.0034, 0.9998], ["Ga", 0.6713, 0.3342, 0.9979], ["Ga", 0.8326, 0.6724, 0.0004], ["Ga", 0.8309, 0.1668, 0.9988], ["N", 0.168, 0.6663, 0.0121], ["N", 0.3283, 0.9996, 0.0131], ["N", 0.1723, 0.1697, 0.0146], ["N", 0.3324, 0.4976, 0.0134], ["N", 0.4947, 0.8334, 0.0139], ["N", 0.5033, 0.3333, 0.0112], ["N", 0.6636, 0.669, 0.0136], ["N", 0.838, 0.0065, 0.0146], ["N", 0.6676, 0.1695, 0.0139], ["N", 0.8358, 0.5042, 0.0122], ["N", 0.999, 0.8333, 0.0159], ["N", 0.9989, 0.3354, 0.0135], ["Ga", 0.1667, 0.6663, 0.0543], ["Ga", 0.3322, 0.0002, 0.0544], ["Ga", 0.1688, 0.168, 0.0554], ["Ga", 0.3331, 0.4997, 0.0548], ["Ga", 0.4983, 0.8335, 0.055], ["Ga", 0.5005, 0.3325, 0.0539], ["Ga", 0.6664, 0.667, 0.055], ["Ga", 0.8339, 0.0019, 0.0556], ["Ga", 0.667, 0.1673, 0.0547], ["Ga", 0.8339, 0.5003, 0.0542], ["Ga", 0.0001, 0.8327, 0.0561], ["Ga", 0.9995, 0.3335, 0.0546], ["N", 0.0, 0.5, 0.0687], ["N", 0.1667, 0.8333, 0.0687], ["N", 0.0, 0.0, 0.0687], ["N", 0.1667, 0.3333, 0.0687], ["N", 0.3333, 0.6667, 0.0687], ["N", 0.3333, 0.1667, 0.0687], ["N", 0.5, 0.5, 0.0687], ["N", 0.6667, 0.8333, 0.0687], ["N", 0.5, 0.0, 0.0687], ["N", 0.6667, 0.3333, 0.0687], ["N", 0.8333, 0.6667, 0.0687], ["N", 0.8333, 0.1667, 0.0687], ["Ga", 0.0, 0.5, 0.1102], ["Ga", 0.1667, 0.8333, 0.1102], ["Ga", 0.0, 0.0, 0.1102], ["Ga", 0.1667, 0.3333, 0.1102], ["Ga", 0.3333, 0.6667, 0.1102], ["Ga", 0.3333, 0.1667, 0.1102], ["Ga", 0.5, 0.5, 0.1102], ["Ga", 0.6667, 0.8333, 0.1102], ["Ga", 0.5, 0.0, 0.1102], ["Ga", 0.6667, 0.3333, 0.1102], ["Ga", 0.8333, 0.6667, 0.1102], ["Ga", 0.8333, 0.1667, 0.1102], ["N", 0.1667, 0.6667, 0.1237], ["N", 0.3333, 1.0, 0.1237], ["N", 0.1667, 0.1667, 0.1237], ["N", 0.3333, 0.5, 0.1237], ["N", 0.5, 0.8333, 0.1237], ["N", 0.5, 0.3333, 0.1237], ["N", 0.6667, 0.6667, 0.1237], ["N", 0.8333, 1.0, 0.1237], ["N", 0.6667, 0.1667, 0.1237], ["N", 0.8333, 0.5, 0.1237], ["N", 0.0, 0.8333, 0.1237], ["N", 1.0, 0.3333, 0.1237], ["Ga", 0.1667, 0.6667, 0.1652], ["Ga", 0.3333, 1.0, 0.1652], ["Ga", 0.1667, 0.1667, 0.1652], ["Ga", 0.3333, 0.5, 0.1652], ["Ga", 0.5, 0.8333, 0.1652], ["Ga", 0.5, 0.3333, 0.1652], ["Ga", 0.6667, 0.6667, 0.1652], ["Ga", 0.8333, 1.0, 0.1652], ["Ga", 0.6667, 0.1667, 0.1652], ["Ga", 0.8333, 0.5, 0.1652], ["Ga", 0.0, 0.8333, 0.1652], ["Ga", 1.0, 0.3333, 0.1652], ["N", 0.0, 0.5, 0.1788], ["N", 0.1667, 0.8333, 0.1788], ["N", 0.0, 0.0, 0.1788], ["N", 0.1667, 0.3333, 0.1788], ["N", 0.3333, 0.6667, 0.1788], ["N", 0.3333, 0.1667, 0.1788], ["N", 0.5, 0.5, 0.1788], ["N", 0.6667, 0.8333, 0.1788], ["N", 0.5, 0.0, 0.1788], ["N", 0.6667, 0.3333, 0.1788], ["N", 0.8333, 0.6667, 0.1788], ["N", 0.8333, 0.1667, 0.1788], ["Ga", 0.0, 0.5, 0.2203], ["Ga", 0.1667, 0.8333, 0.2203], ["Ga", 0.0, 0.0, 0.2203], ["Ga", 0.1667, 0.3333, 0.2203], ["Ga", 0.3333, 0.6667, 0.2203], ["Ga", 0.3333, 0.1667, 0.2203], ["Ga", 0.5, 0.5, 0.2203], ["Ga", 0.6667, 0.8333, 0.2203], ["Ga", 0.5, 0.0, 0.2203], ["Ga", 0.6667, 0.3333, 0.2203], ["Ga", 0.8333, 0.6667, 0.2203], ["Ga", 0.8333, 0.1667, 0.2203], ["N", 0.1667, 0.6667, 0.2339], ["N", 0.3333, 1.0, 0.2339], ["N", 0.1667, 0.1667, 0.2339], ["N", 0.3333, 0.5, 0.2339], ["N", 0.5, 0.8333, 0.2339], ["N", 0.5, 0.3333, 0.2339], ["N", 0.6667, 0.6667, 0.2339], ["N", 0.8333, 1.0, 0.2339], ["N", 0.6667, 0.1667, 0.2339], ["N", 0.8333, 0.5, 0.2339], ["N", 0.0, 0.8333, 0.2339], ["N", 1.0, 0.3333, 0.2339], ["H", 0.3333, 1.0, 0.2555], ["H", 0.1667, 0.1667, 0.2555], ["H", 0.3333, 0.5, 0.2555], ["H", 0.5, 0.8333, 0.2555], ["H", 0.6667, 0.6667, 0.2555], ["H", 0.6667, 0.1667, 0.2555], ["H", 0.8333, 0.5, 0.2555], ["H", 0.0, 0.8333, 0.2555], ["H", 1.0, 0.3333, 0.2555], ["O", 0.5889, 0.9248, 0.7903], ["O", 0.3126, 0.9547, 0.9235], ["O", 0.6162, 0.3079, 0.635], ["O", 0.1443, 0.4916, 0.7179], ["Si", 0.8556, 0.2619, 0.883], ["O", 0.338, 0.4332, 0.7454], ["Si", 0.9894, 0.3431, 0.6464], ["Si", 0.1707, 0.8277, 0.6719], ["O", 0.4303, 0.6553, 0.7781], ["O", 0.9837, 0.8654, 0.9176], ["O", 0.6703, 0.9204, 0.9685], ["O", 0.9591, 0.9679, 0.6371], ["O", 0.8212, 0.3229, 0.8551], ["O", 0.1326, 0.2356, 0.7814], ["Si", 0.9565, 0.9902, 0.9066], ["O", 0.9499, 0.0082, 0.8729], ["Si", 0.5052, 0.3603, 0.6451], ["Si", 0.4358, 0.7856, 0.7947], ["O", 0.3439, 0.2196, 0.6362], ["O", 0.3911, 0.6967, 0.6312], ["O", 0.5735, 0.7312, 0.9291], ["O", 0.3396, 0.9761, 0.7402], ["O", 0.8367, 0.4165, 0.8037], ["Si", 0.1442, 0.3938, 0.8517], ["Si", 0.4405, 0.5935, 0.9418], ["O", 0.4242, 0.9593, 0.8778], ["O", 0.7177, 0.3795, 0.9574], ["Si", 0.1521, 0.1658, 0.9498], ["Er", 0.118, 0.3088, 0.7368], ["Si", 0.8664, 0.8981, 0.8475], ["O", 0.2827, 0.9865, 0.685], ["O", 0.3871, 0.7359, 0.7234], ["O", 0.1113, 0.2961, 0.6384], ["Si", 0.5293, 0.8485, 0.7085], ["O", 0.5213, 0.4941, 0.6286], ["O", 0.1107, 0.8081, 0.9625], ["Si", 0.8895, 0.7859, 0.7015], ["O", 0.2729, 0.5421, 0.8636], ["O", 0.8286, 0.6923, 0.63], ["Er", 0.0065, 0.9994, 0.7801], ["Si", 0.6646, 0.5868, 0.8591], ["O", 0.5645, 0.9651, 0.9231], ["O", 0.4906, 0.0715, 0.9656], ["O", 0.1215, 0.8897, 0.7743], ["O", 0.0382, 0.0052, 0.9647], ["O", 0.0497, 0.4056, 0.8266], ["O", 0.8663, 0.3455, 0.9127], ["O", 0.8186, 0.1731, 0.8086], ["Er", 0.556, 0.3845, 0.9252], ["O", 0.4014, 0.7337, 0.827], ["O", 0.5041, 0.5095, 0.9601], ["O", 0.5904, 0.0273, 0.839], ["O", 0.512, 0.4023, 0.6771], ["Si", 0.4352, 0.6678, 0.8548], ["O", 0.523, 0.5899, 0.849], ["Er", 0.161, 0.5181, 0.9205], ["O", 0.8127, 0.9657, 0.921], ["Si", 0.8805, 0.3282, 0.8231], ["Si", 0.5733, 0.974, 0.8719], ["O", 0.0018, 0.6779, 0.8226], ["O", 0.1742, 0.8457, 0.6379], ["O", 0.8209, 0.2061, 0.9614], ["Si", 0.4061, 0.0398, 0.71], ["O", 0.2038, 0.3005, 0.838], ["O", 0.9403, 0.9422, 0.7133], ["O", 0.9167, 0.1148, 0.7432], ["Si", 0.8513, 0.5684, 0.811], ["O", 0.5899, 0.5587, 0.7565], ["O", 0.2194, 0.7063, 0.9021], ["O", 0.5221, 0.9921, 0.7008], ["O", 0.9253, 0.3323, 0.677], ["O", 0.5433, 0.1974, 0.9162], ["O", 0.7351, 0.0975, 0.8834], ["O", 0.8418, 0.7301, 0.9635], ["O", 0.0324, 0.3246, 0.8795], ["O", 0.1294, 0.2886, 0.9625], ["O", 0.0948, 0.1355, 0.9175], ["O", 0.5373, 0.7928, 0.6773], ["O", 0.7596, 0.9321, 0.8304], ["Si", 0.2468, 0.2627, 0.807], ["O", 0.7851, 0.7503, 0.8634], ["Si", 0.83, 0.0031, 0.719], ["O", 0.8219, 0.6055, 0.7794], ["O", 0.3142, 0.8223, 0.7854], ["Si", 0.2264, 0.8484, 0.7602], ["Er", 0.1572, 0.1477, 0.6645], ["O", 0.6774, 0.8251, 0.6313], ["Si", 0.2699, 0.8674, 0.8935], ["O", 0.2425, 0.1164, 0.8096], ["Er", 0.158, 0.8909, 0.8271], ["Si", 0.5295, 0.8201, 0.6446], ["Si", 0.9932, 0.8398, 0.951], ["Si", 0.8159, 0.8142, 0.6448], ["O", 0.8098, 0.0612, 0.6889], ["O", 0.8136, 0.6684, 0.7254], ["O", 0.5369, 0.8084, 0.8735], ["O", 0.9955, 0.4791, 0.9578], ["Si", 0.4771, 0.0486, 0.9318], ["O", 0.844, 0.2112, 0.6313], ["O", 0.977, 0.9184, 0.8232], ["O", 0.2119, 0.718, 0.6846], ["O", 0.4991, 0.2038, 0.7112], ["O", 0.3353, 0.6312, 0.9601], ["O", 0.5553, 0.9767, 0.6359], ["Si", 0.8427, 0.3465, 0.9473], ["Er", 0.716, 0.1657, 0.6708], ["Si", 0.6582, 0.8985, 0.9351], ["O", 0.7784, 0.7711, 0.6772], ["O", 0.2197, 0.2405, 0.7035], ["Si", 0.6919, 0.0172, 0.8162], ["O", 0.6661, 0.8839, 0.7266], ["O", 0.1701, 0.8831, 0.8711], ["Si", 0.7616, 0.6743, 0.7584], ["O", 0.0392, 0.4902, 0.631], ["O", 0.1505, 0.7141, 0.7394], ["O", 0.3077, 0.1953, 0.9581], ["O", 0.7199, 0.5361, 0.832], ["O", 0.3398, 0.4891, 0.9179], ["Er", 0.4454, 0.3608, 0.7175], ["O", 0.8094, 0.8302, 0.7669], ["Si", 0.4384, 0.5168, 0.7716], ["O", 0.0201, 0.7915, 0.685], ["O", 0.3944, 0.406, 0.7975], ["O", 0.6339, 0.4983, 0.8879], ["Si", 0.2172, 0.6548, 0.7162]]}, "definitions": "The barrier for holes is the channel's valence edge less the insulator's, and that for electrons is the insulator's conduction edge less the channel's. By our own rule, the glass's valence edge passes over one filled level for every 20 anions, which in oxides usually puts it 0.2 to 0.7 eV under the highest, and with nitrogen can put it further. Its conduction edge passes over up to as many empty levels that are spread over fewer than ten atoms.", "run_times": ["r²SCAN and HSE06 on the channel's crystal in our DFT code (4 atoms): 11 s on 16 vCPUs (Intel Xeon).", "melt, quench and vibrations of the glass with PET-MAD, 6 runs (116 atoms): 2,197 to 2,399 s each on 4 vCPUs (AMD EPYC).", "r²SCAN relaxation of the glass in our DFT code, 6 runs (116 atoms): 163 to 704 s each on 16 vCPUs (AMD EPYC, Intel Xeon).", "levels of the glass in our DFT code, once with HSE06 and twice with dielectric-dependent PBE0, 6 runs (116 atoms): 194 to 747 s each on 16 vCPUs (AMD EPYC, Intel Xeon).", "melt and quench of the insulator on the channel with PET-MAD, 10 runs (293 atoms): 1,230 to 1,949 s each on 16 vCPUs (AMD EPYC).", "r²SCAN relaxation of the stack in our DFT code, 10 runs (383 atoms): 354 to 1,063 s each on 16 vCPUs (AMD EPYC, Intel Xeon)."]}